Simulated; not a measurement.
{"formula": "CaMg2SbAs", "space_group": "P3m1", "property": "Seebeck coefficient against doping and temperature", "of": {"carriers": "electrons"}, "method": {"name": "Boltzmann equation at a constant relaxation time, on r²SCAN's bands with spin–orbit coupling and without rVV10", "program": "The DFT code and BoltzTraP2 26.3.1", "known_error": "In our only tests with gaps over 1 eV in r²SCAN, on three oxides and TiCoSb, whose gaps reach 2.2 eV, it fell short of all 14 measured coefficients, typically by a third."}, "notes": ["BoltzTraP2 interpolated the bands from 377 k-points that symmetry leaves distinct, and misses further points near the edges by about 1 meV.", "Each mass is that of one parabolic band with as many electrons and the same conductivity or Seebeck coefficient.", "The values without an axis are for grains of all orientations side by side.", "While one sign of carrier conducts, the coefficient depends on how the relaxation time changes with energy, and not on its length. The second set of values has scattering in proportion to the density of states, which in doped crystals missed measurements by more, nearly always falling short, and sometimes had the wrong sign.", "The highest power factor is sought among the dopings of 10¹⁷ to 10²¹ per cm³ that give the coefficient the carriers' own sign, and leave the Fermi level within 0.5 eV of the gap.", "Doping only moves the Fermi level in the static crystal's bands, which is crude at 10²¹ per cm³. Phonon drag and polarons are left out, and whether the crystal can be so doped or so heated isn't calculated.", "The remaining notes are on the crystal's structure and ground state.", "The gap in r²SCAN+rVV10 is typically 20 to 30% too narrow, by our tests.", "With spin–orbit coupling a gap in r²SCAN+rVV10 is usually too narrow, so it needn't be nearer the real one than the gap without."], "caution": "Some of these results are doubtful; see the notes after them.", "values": {"net_doping_per_cm3": [1e+18, 1e+19, 1e+20, 1e+21], "seebeck_coefficient_microvolt_per_K": {"300 K": [-545, -348, -165, -41], "600 K": [-633, -436, -242, -78], "900 K": [-677, -483, -287, -109]}, "seebeck_coefficient_with_scattering_by_density_of_states_microvolt_per_K": {"300 K": [-490, -295, -125, -28], "600 K": [-588, -391, -202, -55], "900 K": [-627, -442, -248, -79]}, "seebeck_coefficient_by_axis_microvolt_per_K": {"a": {"300 K": [-544, -348, -164, -40], "600 K": [-632, -434, -240, -77], "900 K": [-676, -481, -285, -108]}, "c": {"300 K": [-551, -355, -178, -55], "600 K": [-659, -461, -269, -92], "900 K": [-691, -507, -310, -115]}}, "conductivity_over_relaxation_time_1e18_per_ohm_m_s": {"300 K": [0.074, 0.74, 7.3, 66], "600 K": [0.071, 0.71, 7.0, 65], "900 K": [0.069, 0.68, 6.8, 63]}, "conductivity_over_relaxation_time_by_axis_1e18_per_ohm_m_s": {"a": {"300 K": [0.1, 1.0, 10, 90], "600 K": [0.099, 0.99, 9.8, 88], "900 K": [0.095, 0.94, 9.3, 85]}, "c": {"300 K": [0.013, 0.13, 1.3, 19], "600 K": [0.015, 0.15, 1.5, 18], "900 K": [0.016, 0.16, 1.6, 18]}}, "undoped_seebeck_coefficient_microvolt_per_K": {"600 K": -230, "900 K": -210}, "undoped_seebeck_coefficient_with_scattering_by_density_of_states_microvolt_per_K": {"600 K": 471, "900 K": 221}, "undoped_seebeck_coefficient_by_axis_microvolt_per_K": {"a": {"600 K": -342, "900 K": -292}, "c": {"600 K": 484, "900 K": 280}}, "undoped_conductivity_over_relaxation_time_1e18_per_ohm_m_s": {"600 K": 7.9e-05, "900 K": 0.0071}, "undoped_conductivity_over_relaxation_time_by_axis_1e18_per_ohm_m_s": {"a": {"600 K": 0.0001, "900 K": 0.0091}, "c": {"600 K": 3.2e-05, "900 K": 0.0031}}, "undoped_carriers_of_each_sign_per_cm3": {"600 K": 650000000000000.0, "900 K": 6.2e+16}, "fermi_level_above_the_conduction_band_bottom_eV": {"300 K": [-0.1, -0.04, 0.04, 0.23], "600 K": [-0.25, -0.13, 0.0, 0.23], "900 K": [-0.43, -0.25, -0.06, 0.21]}, "conductivity_mass_in_electron_masses": {"300 K": [0.38, 0.38, 0.39, 0.43], "600 K": [0.4, 0.4, 0.4, 0.43], "900 K": [0.41, 0.41, 0.42, 0.45]}, "seebeck_mass_in_electron_masses": {"300 K": [1.5, 1.5, 1.5, 1.4], "600 K": [1.5, 1.5, 1.5, 1.4], "900 K": [1.4, 1.4, 1.4, 1.3]}, "highest_power_factor_over_relaxation_time_1e10_W_per_m_K2_s": {"300 K": 20, "600 K": 51, "900 K": 82}, "doping_at_that_power_factor_per_cm3": {"300 K": 2e+20, "600 K": 3e+20, "900 K": 5e+20}, "seebeck_coefficient_at_that_power_factor_microvolt_per_K": {"300 K": -136, "600 K": -147, "900 K": -155}, "gap_of_these_bands_eV": 1.19}, "structure": {"cell": {"a": 4.494, "c": 7.31}, "sites": [["Ca", "1a", 0, 0, 0], ["Mg", "1b", "1/3", "2/3", 0.3447], ["Mg", "1c", "2/3", "1/3", 0.6075], ["Sb", "1b", "1/3", "2/3", 0.7442], ["As", "1c", "2/3", "1/3", 0.2387]], "relaxed_in": "r²SCAN+rVV10", "starting_structure": "a calculated one from the Open Quantum Materials Database"}, "ground_state": {"method": "r²SCAN+rVV10", "program": "dft", "energy_above_hull_meV_per_atom": 24, "magnetic_order": "none"}, "notes_on_the_results": {"notes": ["The bands have a gap of 1.19 eV, against a gap of 1.37 eV without spin–orbit coupling.", "Within 0.3 eV of their bottom, the conduction bands have minima at M (3 valleys) and at Γ (one valley, 0.29 eV higher). Valleys with a barrier of under 15 meV between them count as one.", "At 900 K and light doping, the undoped crystal's own electrons and holes shrink the second set's values, which then hang on the gap.", "The undoped values hang on the gap, and the coefficient above all on the assumption that electrons and holes have the same relaxation time. At 600 and 900 K the two sets disagree even in its sign, so the bands alone don't settle it. At 600 and 900 K they hold only for a perfect crystal, since a real one's defects can outnumber so few carriers. At 600 K the coefficient can be tens of μV/K off, since the sums count no state over 18 kT from the Fermi level. At 300 K the gap is too wide for the sums to give them."]}, "run_times": {"this_property": ["r²SCAN single point, 2 runs (5 atoms): 7 s (100 k-points) and 9 s (375 k-points) on 4 vCPUs (AMD EPYC).", "r²SCAN single point with band energies, 2 runs (5 atoms, 100 k-points): 7 s (bands at 25 k-points) and 14 s (bands at 69 k-points) on 4 vCPUs (AMD EPYC).", "r²SCAN+SOC single point with band energies (5 atoms, 100 k-points, bands at 44 k-points): 28 s on 4 vCPUs (Intel Xeon).", "r²SCAN+SOC single point with band energies, 2 runs (5 atoms, 100 k-points): 10 s (bands at 220 k-points) and 20 s (bands at 153 k-points) on 16 vCPUs.", "BoltzTraP2, band interpolation and Boltzmann transport (5 atoms, 10 bands, 377 irreducible k-points): 6 s on 4 vCPUs (Intel Xeon).", "BoltzTraP2, band interpolation and search for valleys (5 atoms, 10 bands, 377 irreducible k-points): 4 s on 4 vCPUs (Intel Xeon).", "Together these used 13 vCPU-minutes."]}}